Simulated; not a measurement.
{"formula": "Pd3Bi2Sb2", "space_group": "C2/m", "property": "relaxed structure and formation energy", "method": {"name": "r²SCAN", "program": "dft", "known_error": "On compounds other than oxides and halides in our tests, it missed measured formation enthalpies by 0.06 eV per atom and volumes by 1.6% on average. Its competing phases and elements may have used any of our builds. Put on one zero, their energies agreed within 0.13 meV per atom in nine of ten, but about one magnetic run in fifty ended in another state."}, "notes": ["A learned potential took the relaxation's first steps, and DFT finished it. No distortion of lower symmetry was looked for, except any that an order of spins or orbitals brings, so the crystal may be unstable against one.", "The values with spin–orbit coupling rest on a further run, with no atom moved. All the others leave it out. In our tests on four compounds of Pb, formation energies lay 0.12 eV per atom below measured enthalpies on average without the coupling, and 0.03 below with it.", "The hull is built from a list of measured and predicted phases of these elements, in the same method. Most of those were relaxed by a learned potential and then loosely by DFT, which in a few left the potential's cell as it was.", "In our tests the cohesive energies of 22 transition metals missed by 0.4 eV per atom on average, and a compound carries its elements' errors in proportion.", "Without spin–orbit coupling, which lowers free atoms of Tl, Pb, Bi and Po, the cohesive energy is too high.", "The states at the Fermi level are averaged over about 0.1 eV.", "A label such as Pd1 counts that element's sites, in the structure's order.", "The formation energy is relative to fcc Pd (ferromagnetic in r²SCAN, unlike the real metal; the moments lower that metal by about 10 meV per Pd atom), rhombohedral Bi and rhombohedral Sb.", "Our list of phases has no other structure of this formula, so none was compared."], "structure": {"cell": {"a": 13.686, "b": 4.265, "c": 5.575, "beta": 98.51}, "sites": [["Pd", "2a", 0, 0, 0], ["Pd", "4i", 0.2114, 0, 0.8101], ["Bi", "4i", 0.4325, 0, 0.251], ["Sb", "4i", 0.1764, 0, 0.2963]], "relaxed_in": "r²SCAN", "before_relaxation": {"source": "a calculated one from the Alexandria database", "space_group": "C2/m", "cell": {"a": 13.788, "b": 4.294, "c": 5.596, "beta": 99.05}, "sites": [["Pd", "2a", 0, 0, 0], ["Pd", "4i", 0.2172, 0, 0.8194], ["Bi", "4i", 0.4278, 0, 0.2476], ["Sb", "4i", 0.1738, 0, 0.3044]]}}, "values": {"formation_energy_eV_per_atom": -0.267, "energy_above_hull_meV_per_atom": 70, "cohesive_energy_eV_per_atom": 3.4, "band_gap_eV": 0.0, "states_at_fermi_level_per_eV_per_atom": 0.43, "unenhanced_sommerfeld_coefficient_mJ_per_K2_per_mol_of_atoms": 1.02, "density_g_per_cm3": 10.12, "volume_Å3_per_atom": 22.99, "magnetic_order": "none", "formation_energy_with_spin_orbit_eV_per_atom": -0.244, "band_gap_with_spin_orbit_eV": 0.0, "states_at_fermi_level_with_spin_orbit_per_eV_per_atom": 0.44, "dimensions_of_bonding": 3, "is_polar": false, "nearest_neighbours_Å": {"Pd–Sb": 2.72, "Pd–Bi": 2.78}, "neighbours": {"Pd1": "2 Sb at 2.72 Å, 4 Bi at 2.78 Å and 2 Pd at 3.22 Å", "Pd2": "4 Sb (2 at 2.74, 1 at 2.82 and 1 at 2.83 Å), 2 Bi at 2.89 Å and 3 Pd (2 at 3.08 and 1 at 3.22 Å)", "Bi": "4 Pd (2 at 2.78 and 2 at 2.89 Å) and 1 Bi at 3.10 Å", "Sb": "5 Pd at 2.72 to 2.83 Å"}, "shortest_distances_of_other_pairs_Å": {"Sb–Sb": 3.52, "Bi–Sb": 3.55}, "lowest_mixture_of_other_formulas": [{"formula": "PdSb", "space_group": "P6_3/mmc", "share_of_atoms": 0.571, "formation_energy_eV_per_atom": -0.429, "structure_is_from": "the Materials Project"}, {"formula": "PdBi2", "space_group": "Fm-3m", "share_of_atoms": 0.429, "formation_energy_eV_per_atom": -0.214, "structure_is_from": "Alexandria"}], "energy_above_that_mixture_meV_per_atom": 70}, "notes_on_the_results": {"notes": ["The PdBi₂ in the mixture lies 18 meV per atom below a measured form, which is in space group C2/m (COD 9012855).", "No lower state came from starting with parallel spins."]}, "run_times": {"relaxation_and_ground_state": ["The learned potential PET-MAD, first guess at the structure, which DFT may not use (7 atoms): 12 s on 4 vCPUs (AMD EPYC).", "r²SCAN single point, 4 runs (7 atoms): from 10 s (200 k-points, light settings) to 19 s (200 k-points, spin-polarised, light settings) on 4 vCPUs (AMD EPYC), summing to 56 s.", "r²SCAN single point (7 atoms, 576 k-points): 11 s on 16 vCPUs (AMD EPYC).", "r²SCAN relaxation (7 atoms, 240 k-points, 6 steps): 7 s on 16 vCPUs (AMD EPYC).", "r²SCAN single point with band energies (7 atoms, 288 k-points, bands at 404 k-points): 13 s on 16 vCPUs (AMD EPYC).", "r²SCAN single point with density of states (7 atoms, 128 k-points, 1,024-point k-mesh for the density of states): 10 s on 16 vCPUs (AMD EPYC).", "r²SCAN+SOC single point with density of states (7 atoms, 128 k-points, 1,024-point k-mesh for the density of states): 31 s on 16 vCPUs (AMD EPYC).", "Together these used 24 vCPU-minutes."]}}